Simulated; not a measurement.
{"what": "The least recoil energy that knocks Al off a surface, as in sputtering and in the ion step of plasma atomic layer etching", "surface": "bare Al(111)", "kick": "It's given to the Al atom, along the outward normal.", "series": "Other records change the material, its ending, the modifier, its coverage, the kicked atoms or the angle.", "method": "Born–Oppenheimer molecular dynamics in plane-wave PAW DFT, with r²SCAN in VASP, a cutoff of 400 eV and no dipole correction. It has a shifted 2×2 mesh, Gaussian smearing of 0.2 eV, whose free energy it follows, and the PAW file Al.", "search": "The kicked atoms are given one common velocity, and the rest start still, at 0 K. Velocity Verlet moves them on VASP's forces, with no thermostat and a time step that keeps each move under about 0.1 Å. As bonds stretch, the electrons are solved again from spin-polarised starts, and a lower state is taken. A trial near the threshold then goes back to about where that state became the lower. The energy that it still gains is added to the outward motion of the kicked atoms and their ligands. A trial ends once the leading atom has turned back, or has come clear, with whatever it carries, by 2.5 Å more than the covalent radii's sum and at least 4 Å, or by 0.8 Å less once it's over the whole slab and pulled by under 0.2 eV/Å. One that does neither in 1.6 ps or 700 steps, or that nears the slab's next image, counts as not leaving. One that is clear counts as leaving if it has energy to spare. That is its kinetic energy along the normal, less the binding that remains and the numerical drift of the total energy, of which a hot molecule, or one with atoms that weren't kicked, is charged only its rise's share. The binding comes from the slab and the fragment calculated apart, each neutral and as it stands. Kicks are tried until one that takes it off and one that doesn't lie within 6%. That assumes that a stronger kick never does less, which can fail where the atom runs into others or can take them with it. Where that seemed likely, a weaker kick was tried too.", "limits": "This is one site and one direction, and counts only the first flight. What leaves is taken to be neutral, and the electrons stay in their lowest state that was found. Their total spin is free to change, which a real flight may be too quick for, and would then cost more. There are no vibrations, which would spread the threshold, and no spin–orbit coupling, which would lower it for a heavy open-shell atom. It isn't the ion energy at which sputtering begins, since an ion passes on only part of its energy, and that has to be turned outwards.", "check_against_measurements": "Three thresholds in r²SCAN were checked against electron-beam damage. A threshold's largest part is the energy to free an atom, which was checked by 24 elements' cohesive energies, without zero-point or spin–orbit terms. In r²SCAN those are a mean of 0.36 eV (6%) off, and the differences between elements 0.51 eV (25%), of which 94% have the right sign. The three thresholds meet the marks that were set beforehand, but those differences miss theirs, of 20%, so a comparison between elemental solids is rough. Al's own cohesive energy is 3.61 eV, 6.5% over the measured one (Kittel, 2005).", "slab": "Al₆₀, over 83 Å². The slab was cut from the bulk crystal, with 5 atomic layers. The lowest 2 are held at the bulk's places. Its lattice is r²SCAN+rVV10's, from our DFT code. Its free atoms were relaxed in r²SCAN in VASP, to a largest force of 0.03 eV/Å. The relaxation was local, and in this one cell, so it can miss a reconstruction of the real face.", "threshold_in_r²SCAN": {"eV": 4.41, "between_eV": [4.313, 4.55], "found": "where the spare energy vanishes, by interpolation", "the_Al_leaves_just_above_it_as": "Al", "ratio_to_the_frozen_removal_energy": 1.05}, "the_kicked_atoms": {"about": "In r²SCAN, before the kick. Bonds are judged by distance, up to 1.25 times the covalent radii's sum, but none is counted between a compound's cations, and only one for an H on a non-metal. Bader's charges scatter by about 0.1 e between like atoms.", "kicked_mass_Da": 27.0, "depth_of_the_Al_under_the_highest_atom_Å": 0.0, "bonds_to_the_rest_Å": {"Al–Al": [2.82, 2.82, 2.82, 2.82, 2.82, 2.82, 2.86, 2.86, 2.86]}, "Bader_charges_e": {"the_kicked_Al": 0.01, "mean_of_the_atoms_that_hold_it": {"Al": 0.0}}}, "frozen_removal_energy": {"about": "The energy to take the kicked atoms far away with every atom frozen, theirs and the slab's, as single points on the r²SCAN structure. The slab and the free atoms are each neutral, and each the lowest that a few starting spins led to. The other methods start from r²SCAN's electronic states, and only rVV10 has long-range dispersion. Nothing relaxes, so it's more than a desorption energy.", "eV": {"r²SCAN": 4.2, "r²SCAN+rVV10": 4.36, "PBEsol": 4.41, "RPBE": 3.64}, "the_methods": "agree that it costs energy", "spread_eV": 0.77, "spread_%_of_r²SCAN's": 18.3, "moments_in_r²SCAN_μB": {"free Al": 1, "the slab that is left": 0.0}}, "trials_in_r²SCAN": [{"kick_eV": 4.313, "outcome": "Al comes clear, but would fall back", "after_fs": 124, "steps_calculated": 50, "highest_rise_Å": 4.28, "kinetic_energy_along_the_normal_eV": 0.31, "binding_that_remains_eV": 0.42, "spare_eV": -0.1, "gained_by_changes_of_spin_state_eV": 0.02, "drift_of_the_total_energy_%_of_the_kick": -0.2}, {"kick_eV": 4.55, "outcome": "Al leaves", "after_fs": 115, "steps_calculated": 49, "highest_rise_Å": 4.31, "kinetic_energy_along_the_normal_eV": 0.48, "binding_that_remains_eV": 0.35, "spare_eV": 0.15, "drift_of_the_total_energy_%_of_the_kick": -0.2}, {"kick_eV": 6.174, "outcome": "Al leaves", "after_fs": 79, "steps_calculated": 47, "highest_rise_Å": 4.2, "kinetic_energy_along_the_normal_eV": 2.22, "binding_that_remains_eV": 0.38, "spare_eV": 1.84, "drift_of_the_total_energy_%_of_the_kick": 0.1}], "the_slowest_flight_that_left": {"about": "In r²SCAN, after the kick of 4.55 eV. The rise, the kinetic energy and the pull are along the normal, for the centre of mass of the kicked atoms with any ligands that hung on them, less any that have broken away. Their moment is that within the PAW spheres, which hold only part of it.", "columns": ["fs", "rise_Å", "kinetic_energy_eV", "the_cell's_potential_energy_eV", "pull_back_eV_per_Å", "moment_μB"], "rows": [[9.26, 0.52, 4.3, 0.25, 0.78, 0.0], [19.23, 1.06, 3.83, 0.71, 0.92, 0.0], [28.04, 1.51, 3.39, 1.13, 1.04, 0.0], [39.44, 2.04, 2.8, 1.7, 1.13, 0.0], [52.13, 2.58, 2.17, 2.3, 1.21, 0.0], [64.18, 3.02, 1.64, 2.82, 1.14, 0.0], [81.32, 3.55, 1.08, 3.38, 0.98, 0.0], [102.86, 4.08, 0.64, 3.82, 0.71, 0.0]], "hardest_pull_eV_per_Å": 1.21, "at_a_rise_of_Å": 2.58, "as_Al_comes_clear": {"angle_from_the_normal_deg": 1, "kinetic_energy_of_its_sideways_motion_eV": 0.0, "kinetic_energy_of_the_slab_eV": 0.1, "largest_move_of_an_atom_of_the_slab_Å": 0.19}}, "least_energy_of_a_particle_that_could_give_the_kick": {"about": "By the kinematics of one elastic head-on collision, from the r²SCAN threshold. They hold only for one direct hit from behind the atom, as by an electron that has crossed a thin foil, and aren't thresholds for a plasma's ions.", "an_ion_eV": {"He": 9.79, "Ne": 4.5, "Ar": 4.58, "Kr": 5.98, "Xe": 7.79}, "an_electron_keV": 51.6}, "tests_of_the_method": {"The frozen removal energy in r²SCAN on a shifted 4×4 mesh": {"eV": 4.29, "difference_eV": 0.1, "difference_%": 2.3}}, "structure": {"about": "In Å, with atoms counted from 0.", "cell": [[9.77, 0.0, 0.0], [-4.885, 8.461, 0.0], [0.0, 0.0, 23.3]], "symbols": ["Al", "Al", "Al", "Al", "Al", "Al", "Al", "Al", "Al", "Al", "Al", "Al", "Al", "Al", "Al", "Al", "Al", "Al", "Al", "Al", "Al", "Al", "Al", "Al", "Al", "Al", "Al", "Al", "Al", "Al", "Al", "Al", "Al", "Al", "Al", "Al", "Al", "Al", "Al", "Al", "Al", "Al", "Al", "Al", "Al", "Al", "Al", "Al", "Al", "Al", "Al", "Al", "Al", "Al", "Al", "Al", "Al", "Al", "Al", "Al"], "positions": [[-1.628, 2.82, 2.0], [-1.628, 5.64, 2.0], [-4.071, 7.051, 2.0], [0.814, 1.41, 2.0], [0.814, 4.23, 2.0], [3.256, 0.0, 2.0], [3.256, 2.82, 2.0], [3.256, 5.64, 2.0], [0.814, 7.051, 2.0], [5.699, 1.41, 2.0], [5.699, 4.23, 2.0], [8.141, 0.0, 2.0], [-0.814, 1.41, 4.303], [-0.814, 4.23, 4.303], [-3.256, 5.64, 4.303], [1.628, 0.0, 4.303], [1.628, 2.82, 4.303], [-0.814, 7.051, 4.303], [4.071, 1.41, 4.303], [4.071, 4.23, 4.303], [1.628, 5.64, 4.303], [6.513, 0.0, 4.303], [6.513, 2.82, 4.303], [4.071, 7.051, 4.303], [-0.003, -0.005, 6.67], [-0.003, 2.815, 6.67], [-2.446, 4.225, 6.67], [-2.445, 7.046, 6.67], [2.439, 1.405, 6.67], [-0.003, 5.635, 6.67], [4.882, -0.005, 6.67], [4.882, 2.815, 6.67], [2.439, 4.225, 6.67], [2.439, 7.046, 6.67], [7.324, 1.405, 6.67], [4.882, 5.635, 6.67], [-4.079, 7.037, 9.029], [0.806, 1.396, 9.029], [-1.636, 2.806, 9.028], [-1.636, 5.627, 9.028], [3.249, -0.014, 9.029], [0.805, 4.217, 9.029], [0.806, 7.037, 9.029], [5.691, 1.396, 9.029], [3.248, 2.807, 9.03], [3.248, 5.627, 9.029], [8.134, -0.014, 9.029], [5.691, 4.217, 9.029], [-3.26, 5.634, 11.379], [1.625, -0.007, 11.38], [-0.818, 1.403, 11.38], [-0.818, 4.224, 11.379], [-0.818, 7.044, 11.379], [1.624, 2.814, 11.38], [1.624, 5.634, 11.379], [6.51, -0.007, 11.38], [4.067, 1.404, 11.379], [4.067, 4.224, 11.379], [4.067, 7.044, 11.379], [6.51, 2.814, 11.378]], "held_atoms": [0, 1, 2, 3, 4, 5, 6, 7, 8, 9, 10, 11, 12, 13, 14, 15, 16, 17, 18, 19, 20, 21, 22, 23], "kicked_atoms": [59], "direction_of_the_kick": [0, 0, 1], "moves_of_over_0.2_Å_by_the_end_of_the_trial_at_4.55_eV": {"Al 59": [0.01, 0.02, 4.31]}}, "run_times": ["r²SCAN relaxation in VASP (60 atoms): 299 s on 32 vCPUs (AMD EPYC).", "single point in VASP (r²SCAN), 7 runs (59 to 60 atoms): 80 to 643 s each on 32 vCPUs (AMD EPYC).", "single points of a free atom or molecule in VASP, in several spin states (r²SCAN) (1 atoms): 30 s on 16 vCPUs (AMD EPYC).", "a leg of a r²SCAN trajectory in VASP, 3 runs (60 atoms): 2,784 to 3,530 s each on 32 vCPUs (AMD EPYC, Intel Xeon).", "single points in VASP (r²SCAN, r²SCAN+rVV10, PBEsol, RPBE), 2 runs (59 to 60 atoms): 93 to 131 s each on 32 vCPUs (AMD EPYC).", "single points of a free atom or molecule in VASP, in several spin states (r²SCAN, r²SCAN+rVV10, PBEsol, RPBE) (1 atoms): 40 s on 16 vCPUs (AMD EPYC).", "r²SCAN single point in VASP, with Bader's charges by critic2 (60 atoms): 109 s on 32 vCPUs (AMD EPYC)."]}